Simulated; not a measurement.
{"formula": "K4Mo3O7(O2)4·2H2O", "space_group": "P-1", "property": "band gap", "method": {"name": "HSE06, without phonons or spin–orbit coupling, but for the values that name the coupling", "program": "dft"}, "notes": ["Coordinates of k are in the reciprocal axes of the conventional cell."], "caution": "The crystal's structure or ground state is in some doubt; see the notes after the results.", "structure": {"cell": {"a": 8.436, "b": 8.391, "c": 12.172, "alpha": 103.25, "beta": 104.82, "gamma": 102.63}, "sites": [["K", "2i", 0.0674, 0.3042, 0.4155], ["K", "2i", 0.2706, 0.4488, 0.036], ["K", "2i", 0.3326, 0.9871, 0.0893], ["K", "2i", 0.4294, 0.7616, 0.5216], ["Mo", "2i", 0.0835, 0.811, 0.2761], ["Mo", "2i", 0.2675, 0.5833, 0.7695], ["Mo", "2i", 0.3051, 0.1404, 0.7392], ["O", "2i", 0.0222, 0.8101, 0.1067], ["O", "2i", 0.059, 0.0433, 0.6961], ["O", "2i", 0.0821, 0.757, 0.4236], ["O", "2i", 0.0915, 0.6705, 0.1262], ["O", "2i", 0.104, 0.1931, 0.1274], ["O", "2i", 0.1243, 0.6281, 0.3429], ["O", "2i", 0.1699, 0.7215, 0.8408], ["O", "2i", 0.1995, 0.3714, 0.7902], ["O", "2i", 0.2158, 0.57, 0.6185], ["O", "2i", 0.2726, 0.1965, 0.5885], ["O", "2i", 0.2815, 0.956, 0.3269], ["O", "2i", 0.3243, 0.1541, 0.9072], ["O", "2i", 0.3656, 0.9604, 0.7044], ["O", "2i", 0.3612, 0.3914, 0.3519], ["O", "2i", 0.4407, 0.2935, 0.6753], ["O", "2i", 0.4786, 0.2565, 0.896], ["O", "2i", 0.4894, 0.6678, 0.8363], ["H", "2i", -0.0057, 0.7783, 0.8516], ["H", "2i", 0.0658, 0.1733, 0.0416], ["H", "2i", 0.2937, 0.3197, 0.2709], ["H", "2i", 0.4478, 0.4744, 0.3382]], "relaxed_in": "r²SCAN", "starting_structure": "a calculated one from the Materials Project"}, "values": {"band_gap_eV": 4.04, "gap_type": "direct", "valence_top_at": "zone-boundary point k = (0, 0.5, 0)", "conduction_bottom_at": "zone-boundary point k = (0, 0.5, 0)", "least_direct_gap_eV": 4.04, "band_gap_with_spin_orbit_eV": 4.03}, "ground_state": {"method": "r²SCAN", "program": "dft", "energy_above_hull_meV_per_atom": 105, "band_gap_eV": 2.75, "magnetic_order": "none"}, "notes_on_the_results": {"notes": ["The gap with spin–orbit coupling is HSE06's, less the 0.01 eV that the coupling takes from the gap in r²SCAN on this structure.", "The remaining notes are on the crystal's structure and ground state.", "The crystal's relaxation moved far from the starting structure."], "on_the_method": {"known_error": "In our tests on 35 oxides of early transition metals to which it gave over 4 eV, HSE06's gap was always wider than the measured one, mostly an edge of absorption, by 1.0 eV on average."}}, "run_times": {"this_property": ["HSE06 single point with band energies (56 atoms, 12 k-points, bands at 4 k-points): 73 s on 32 vCPUs (Intel Xeon).", "r²SCAN+SOC single point with band energies (56 atoms, 18 k-points, with a search for the band edges over many further k-points): 70 s on 16 vCPUs (Intel Xeon).", "Together these used 58 vCPU-minutes.", "Of these, the runs added for a study of the band edges with spin–orbit coupling (methods run: r²SCAN+SOC) used 19 vCPU-minutes.", "A calculation may also rest on runs that weren't added for it."]}}